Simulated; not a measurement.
{"formula": "MnRhGe", "space_group": "P-62m", "property": "plasma frequency and Fermi velocity", "method": {"name": "r²SCAN", "program": "The DFT code and BoltzTraP2 26.3.1", "known_error": "In our tests on 28 metals, its plasma frequencies missed the measured ones by 13% in the median and were mostly too high, most of all in the magnets Fe and FeSn, at 1.7 and 2.6 times the measured."}, "notes": ["BoltzTraP2 interpolated the bands from 312 irreducible k-points. The sums over the Fermi surface are at 300 K, without spin–orbit coupling. The plasma frequency is Drude's, unscreened. All electrons are taken to have one mean free path λ, which isn't calculated. Correlations that make electrons heavier are left out.", "These are the figures of the magnetic order that is given, and can change much with that order.", "The remaining notes are on the crystal's structure and ground state.", "r²SCAN can give a metal moments that are too large, or that the real one lacks, and can choose the wrong order.", "r²SCAN's large moments on Mn made several metals' volumes over 5% too large in our tests."], "structure": {"cell": {"a": 6.509, "c": 3.624}, "sites": [["Mn", "3f", 0.4081, 0, 0], ["Rh", "3g", 0.7433, 0, 0.5], ["Ge", "1a", 0, 0, 0], ["Ge", "2d", "1/3", "2/3", 0.5]], "relaxed_in": "r²SCAN", "starting_structure": "a calculated one from the Materials Project"}, "values": {"plasma_frequency_eV": 3.67, "rms_fermi_velocity_1e5_m_per_s": 5.35, "resistivity_times_mean_free_path_1e-16_ohm_m2": 20.6, "lowest_plasma_frequency_eV": 2.6, "highest_plasma_frequency_eV": 5.19, "resistivity_times_mean_free_path_along_best_axis_1e-16_ohm_m2": 10.4, "resistivity_times_mean_free_path_along_worst_axis_1e-16_ohm_m2": 40.3, "spin_polarisation_of_current_percent": -14}, "ground_state": {"method": "r²SCAN", "program": "dft", "energy_above_hull_meV_per_atom": 0, "magnetic_order": "ferromagnetic"}, "notes_on_the_results": {"notes": ["The plasma frequency is 2.60 eV in the ab plane and 5.19 along c, with a root mean square of 3.67.", "The resistivity times λ is 40.3 × 10⁻¹⁶ Ω m² in the ab plane and 10.4 along c, with a harmonic mean of 20.6.", "The mean plasma frequency is 2.41 eV for the majority spin and 2.77 eV for the minority spin, which add in squares. In these sums the two spins have 0.10 and 0.17 states per eV and atom, with root-mean-square velocities of 5.86 and 5.04 × 10⁵ m/s. With one relaxation time, the current's spin polarisation is 14%, in favour of the minority spin."]}, "run_times": {"this_property": ["r²SCAN single point with band energies, 5 runs (9 atoms, 896 k-points, spin-polarised): from 22 s (bands at 56 k-points) to 49 s (bands at 320 k-points) on 16 vCPUs (AMD EPYC), summing to 2.9 min.", "BoltzTraP2, band interpolation and Boltzmann transport, 3 runs (9 atoms): from 9 s (10 bands, 312 irreducible k-points) to 10 s (11 bands, 140 irreducible k-points) on 4 vCPUs (AMD EPYC), summing to 29 s.", "Together these used 49 vCPU-minutes."]}}